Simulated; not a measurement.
{"formula": "As2Se3", "space_group": "P2_1/c", "property": "a dopant's or impurity's charge states, levels and formation energy", "of": {"defect": "interstitial K"}, "series": ["Guests between the atoms in As2Se3 (P2_1/c)", "K between the atoms in different crystals"], "results": {"r²SCAN+rVV10": {"method": {"name": "r²SCAN+rVV10 supercell at one k-point, searched from several starting structures in PBEsol, corrected for its size, and set against HSE06's band edges", "program": "VASP 6.6.1 for the supercells and the alignment of the band edges, and our DFT code for the host's permittivities, gap in HSE06 and competing phases, with our own scripts for the search, the relaxations and the size correction", "known_error": "As it's run here, against 10 measured levels of interstitials (all in Si or Ge), this method was 0.08 eV off on average, or 7% of the gap (18% at worst), where guessing mid-gap is 27% off. Any that it didn't find in the gap (2) count as at its edge. That passed our mark. The tests of the method as it's run here weren't blind: the calculation, and our rules for which values count, were refined after results on those cases had been seen, though nothing was fitted to them. Formation energies were checked only for 8 interstitial 3d metals in Si, and were 0.43 eV (16%) from measured ones on average, and mostly too low.", "formation_energies": "They are VASP's, and aren't shifted to our DFT code's, since no repeat in that code gave one. Only one of the host's elements is set by our DFT code's formation energy of the host. VASP's PAW files here are lighter, and on 247 binary compounds such files' formation energies differed from our DFT code's by 2% on average, but by up to 0.6 eV an ion in oxides."}, "values": {"stable_charges": null, "transition_levels": null, "formation_energy_with_fermi_level_at_valence_band_top_eV": null, "formation_energy_with_fermi_level_in_mid_gap_eV": null}}, "HSE06": {"method": {"name": "HSE06 supercell at one k-point, with the atoms relaxed from where r²SCAN+rVV10 left them after a search in PBEsol, and corrected for its size", "program": "Our DFT code, after the semilocal runs in VASP 6.6.1, with our own scripts for the search, the relaxations and the size correction", "known_error": "As it's run here, against 9 measured levels of interstitials (all in Si or Ge), this method was 0.13 eV off on average, or 12% of the gap (28% at worst), where guessing mid-gap is 26% off. Any that it didn't find in the gap (2) count as at its edge. That missed our pass mark, since it lacked over a fifth of the levels. It gave no value for 1 more. The tests of the method as it's run here weren't blind: the calculation, and our rules for which values count, were refined after results on those cases had been seen, though nothing was fitted to them."}, "values": {"stable_charges": null, "transition_levels": null}}, "DD-RSH-CAM": {"method": {"name": "DD-RSH-CAM supercell at one k-point, with the atoms relaxed from where r²SCAN+rVV10 left them after a search in PBEsol, and corrected for its size", "program": "Our DFT code, after the semilocal runs in VASP 6.6.1, with our own scripts for the search, the relaxations and the size correction", "known_error": "As it's run here, against 9 measured levels of interstitials (all in Si or Ge), this method was 0.23 eV off on average, or 20% of the gap (54% at worst), and mostly too high, where guessing mid-gap is 26% off. Any that it didn't find in the gap (2) count as at its edge. That missed our pass mark, since it lacked over a fifth of the levels. It gave no value for 1 more. The tests of the method as it's run here weren't blind: the calculation, and our rules for which values count, were refined after results on those cases had been seen, though nothing was fitted to them."}, "values": {"stable_charges": null, "transition_levels": null}}}, "agreement": "No functional gave this defect settled charges or levels, so there are none to compare.", "explaining_quantities": {"about": "These are for the first supercell, and the charges that came out stable, except those whose energy is only an estimate. Each functional relaxes from the last one's structure, and stops once it's predicted to gain under 8 meV more (16 in r²SCAN, after its first step), so distances may be a few hundredths of an Å off its own minimum, or still the last one's. One k-point can split bonds that should be equal, by as much as 6% for a soft centre in a narrow gap, and so a splitting of that size doesn't show a real distortion. A guest's move off its site may be false too. Orbitals are Kohn–Sham ones at the supercell's one k-point, which misses the band edges, and count from that functional's own valence-band top with no correction for the cell's charge, so they aren't transition levels. The nearest atoms needn't all be bonded.", "host_band_edges_on_r²SCAN+rVV10's_structure_with_the_mean_potentials_aligned": {"r²SCAN+rVV10": {"valence_band_top_eV": 0.0, "conduction_band_bottom_eV": 1.48}, "HSE06": {"valence_band_top_eV": -0.25, "conduction_band_bottom_eV": 1.75}}, "r²SCAN+rVV10": {"moments_and_shares": "within VASP's atomic spheres", "by_charge": {"+1": {"is_settled": false, "nearest_atoms_Å": {"Se": [2.95, 2.98, 3.06, 3.07, 3.17, 3.31], "As": [3.19]}, "largest_move_of_a_host_atom_Å": 1.06, "the_cell's_moment_μB": 0, "highest_filled_orbital": {"eV": -0.14, "percent_on_the_guest": 1}, "lowest_empty_orbital": {"eV": 1.56, "percent_on_the_guest": 0}}, "-1": {"is_settled": false, "nearest_atoms_Å": {"Se": [2.84, 2.93, 2.94, 3.38], "As": [3.21, 3.29]}, "largest_move_of_a_host_atom_Å": 0.96, "the_cell's_moment_μB": 0, "highest_filled_orbital": {"eV": 0.88, "percent_on_the_guest": 1}, "lowest_empty_orbital": {"eV": 1.48, "percent_on_the_guest": 0}}}}, "HSE06": {"moments_and_shares": "Hirshfeld's and Voronoi's, in our DFT code", "by_charge": {"+1": {"is_settled": false, "nearest_atoms_Å": {"Se": [2.94, 2.99, 3.05, 3.06, 3.19, 3.3], "As": [3.19]}, "largest_move_of_a_host_atom_Å": 1.03, "the_cell's_moment_μB": 0, "highest_filled_orbital": {"eV": -0.16, "percent_on_the_guest": 1}, "lowest_empty_orbital": {"eV": 2.14, "percent_on_the_guest": 0}}, "-1": {"is_settled": false, "nearest_atoms_Å": {"Se": [2.87, 2.95, 2.96, 3.4, 3.57], "As": [3.24, 3.27]}, "largest_move_of_a_host_atom_Å": 1.0, "the_cell's_moment_μB": 0, "highest_filled_orbital": {"eV": 1.08, "percent_on_the_guest": 1}, "lowest_empty_orbital": {"eV": 2.06, "percent_on_the_guest": 0}}}}, "DD-RSH-CAM": {"moments_and_shares": "Hirshfeld's and Voronoi's, in our DFT code", "by_charge": {"+1": {"is_settled": false, "nearest_atoms_Å": {"Se": [2.94, 2.99, 3.05, 3.06, 3.18, 3.3], "As": [3.19]}, "largest_move_of_a_host_atom_Å": 1.03, "the_cell's_moment_μB": 0, "highest_filled_orbital": {"eV": -0.16, "percent_on_the_guest": 1}, "lowest_empty_orbital": {"eV": 2.27, "percent_on_the_guest": 0}}, "-1": {"is_settled": false, "nearest_atoms_Å": {"Se": [2.87, 2.94, 2.96, 3.39, 3.57], "As": [3.23, 3.28]}, "largest_move_of_a_host_atom_Å": 0.99, "the_cell's_moment_μB": 0, "highest_filled_orbital": {"eV": 1.07, "percent_on_the_guest": 1}, "lowest_empty_orbital": {"eV": 2.19, "percent_on_the_guest": 0}}}}}, "structure": {"host": {"relaxed_in": "r²SCAN+rVV10", "relaxed_by": "our DFT code", "cell": {"a": 4.322, "b": 9.996, "c": 12.807, "beta": 109.2}, "sites": [["As", "4e", 0.108, 0.1757, 0.4892], ["As", "4e", 0.3747, 0.1973, 0.7645], ["Se", "4e", 0.1281, 0.6193, 0.5974], ["Se", "4e", 0.3178, 0.0911, 0.3468], ["Se", "4e", 0.4401, 0.702, 0.3782]], "starting_structure": "a measured one from the Crystallography Open Database"}, "defect_in_r²SCAN+rVV10": {"supercell_vectors_Å": [[0.0, 9.996, 0.0], [0.104, 0.0, 12.094], [12.967, 0.0, 0.006]], "the_16_nearest_atoms_from_the_guest_by_charge_Å": {"+1, not settled": [["Se", -0.52, 2.81, 0.73], ["Se", 2.48, -1.59, 0.44], ["Se", -2.64, -1.37, 0.71], ["Se", 2.02, 1.01, -2.08], ["Se", 0.06, -2.39, -2.08], ["As", -0.9, -1.96, 2.34], ["Se", -2.53, 1.09, -1.83], ["As", 1.41, -3.57, -0.42], ["Se", 1.79, 0.72, 3.36], ["As", -2.04, 3.33, -1.11], ["As", 0.3, 1.74, -3.66], ["As", 2.6, 3.04, -0.93], ["Se", -2.41, 0.85, 3.35], ["Se", -0.19, -4.02, 1.35], ["Se", 3.9, 1.76, 0.72], ["As", 2.53, 2.83, 2.46]], "-1, not settled": [["Se", -1.71, 2.03, -1.0], ["Se", 1.32, -2.24, -1.36], ["Se", 1.28, 0.04, 2.65], ["As", -1.82, -2.6, 0.52], ["As", 1.69, 2.69, 0.84], ["Se", 2.96, 1.4, -0.84], ["Se", 0.82, 0.65, -3.42], ["Se", -3.42, 0.39, 1.8], ["As", -0.54, 1.07, 3.74], ["Se", -3.35, -1.72, -1.15], ["As", 1.65, 2.68, -2.42], ["As", 2.66, -3.0, 0.5], ["As", -2.92, 2.63, 1.03], ["Se", -1.09, 3.12, 2.52], ["Se", 1.13, -3.79, 2.22], ["As", 0.22, -4.15, -2.28]]}}}, "notes": {"on all the methods": ["Charges from +1 to −1 were calculated, in a supercell of 60 atoms whose images lie 10.0 Å apart. There, at one mean-value k-point, away from Γ, VASP relaxed 40 defect structures with PBEsol, and then, with r²SCAN+rVV10, the best at each charge that the defect held. A relaxation stops, often at its first step in the second functional, once it is predicted to gain under 4 meV more in the first or 8 meV in the second (16 after its first step), and that gain is counted. One that runs out of steps may have up to 50 meV left. The size correction (after Kumagai and Oba) uses a static permittivity of 7.4 to 14.9 by axis.", "At a charge of +1 and −1 at least one starting structure didn't settle, or moved atoms too far out for this cell, and is left out. At a charge of −1 the defect has more electrons than its kind usually holds. The extra electrons may be trapped on the host's atoms beside it, and no run shows whether they would be lower if trapped far away.", "Only its likeliest places were calculated, so a lower one may have been missed.", "A guest that takes a host atom's site, and leaves that atom between the others, can count as this defect too, but the search often misses such forms. The values aren't compared with those of the two as separate defects, which may cost less.", "Only the nearest neighbours are listed, so longer bonds may be left out.", "Every value leaves out spin–orbit coupling, which in r²SCAN+rVV10 hardly changes the host's gap.", "The host was relaxed with its symmetry kept. On a coarser k-mesh that both codes took, VASP's gap with the supercell's PAW files differs from our DFT code's in HSE06 by −0.006 eV (−0.3%), and in DD-RSH-CAM by +0.011 eV (+0.5%).", "DD-RSH-CAM's share of exact exchange comes from the electronic permittivity in r²SCAN, and wasn't made self-consistent. Fitted to the screening in the random-phase approximation on r²SCAN's bands, its inverse range is 1.20 Å⁻¹.", "The search can miss a lower structure. In the quickest 59 settled defects of a random sample, twelve further random starting structures at each charge that they held lowered the least energy at some Fermi level by over 0.1 eV in 8, in r²SCAN's first supercell, and by up to 1.3 eV (26% of that gap). This record's search had no such random structures.", "These energies are the first supercell's alone, at one k-point. ", "To scale any error here, 0.1 eV is 5% of this crystal's gap in HSE06. The tests and other runs of ours that the methods' notes cite mostly used earlier builds of the programs."], "on r²SCAN+rVV10": ["The band edges are HSE06's, by our DFT code, 2.0 eV apart, with the top placed by VASP. Aligned by the mean electrostatic potential, HSE06's valence-band top lies 0.25 eV below r²SCAN+rVV10's, and its conduction-band bottom 0.26 eV above r²SCAN+rVV10's, whose gap is 1.48 eV with the supercell's settings. Unless it is said below, a deep level stays put while those edges move, so its depth changes by that edge's shift.", "The defect's levels aren't settled, since at a charge of −1 a rearrangement reached the far half of the cell. Started from the same rearrangement, the perfect supercell gains nothing that matters in PBEsol, so the rearrangement is the defect's own, and reaches too far for this cell.", "The study goes on without counting those runs of the defect, so none of the numbers below is settled. As the Fermi level rises through the gap, the defect's charge goes from +1 to −1. (+1/−1) lies 1.67 eV above the valence-band top and 0.33 eV below the conduction-band bottom. It takes more than one electron at once (negative U), and there the charge 0 lies 0.25 eV higher by a hydrogen-like estimate.", "At a charge of +1, it has 6 Se at 2.95 to 3.31 Å and 1 As at 3.19 Å, and one Se atom has moved 1.1 Å away from it. At a charge of −1, it has 4 Se at 2.84 to 3.38 Å and 2 As at 3.21 to 3.29 Å, and one Se atom has moved 1.0 Å away from it.", "Formation energy, not settled: 1.35 eV with the Fermi level in mid-gap (0.35 eV at the valence-band top and 1.69 eV at the conduction-band bottom), under the conditions of growth that favour the defect most, with a chemical potential, counted from the element at 0 K, of −2.40 eV for K, in equilibrium with elemental As and solid KAsSe₂ from the Materials Project.", "These further numbers aren't settled. Another state at a charge of −1 isn't counted, since a rearrangement reached the far half of the cell. If it is counted, then by r²SCAN+rVV10's own states, at +1 and −1, the uncounted state at a charge of −1 misses being stable by 0.04 eV.", "The chemical potentials rest on energies at 0 K in r²SCAN+rVV10, by our DFT code, of the elements, the host and any competing phases, each relaxed within its symmetry and searched for lower magnetic states in small cells. Those phases were picked from lists of known and predicted crystals by earlier calculations and learned potentials' estimates, so one may have been missed. Unmeasured cells that seem to be only the host with a little of the guest weren't counted."], "on HSE06": ["The defect's levels aren't settled, since at a charge of −1 a rearrangement reached the far half of the cell. Started from the same rearrangement, the perfect supercell gains nothing that matters in PBEsol, so the rearrangement is the defect's own, and reaches too far for this cell. The study goes on without counting those runs of the defect, so none of the numbers below is settled.", "Our DFT code then relaxed the perfect cell and three of the defect's structures in HSE06, on the same lattice but without dispersion forces. The perfect cell's atoms moved by up to 0.03 Å, which gained 0.11 eV, and the defect's structures were given the same moves beforehand. The valence-band top and the gap of 2.04 eV are HSE06's by our DFT code for the crystal's own cell, whose atoms were relaxed likewise, but on a k-mesh and with its symmetry kept. That widened the gap by 0.04 eV.", "At each structure's end our DFT code searched for a lower electronic state, with the net spin free. The atoms were held in that search, so it can miss a state that is lower only once they have moved. For the states that count it found none more than 0.03 eV lower.", "As the Fermi level rises through the gap, the defect's charge goes from +1 to −1. (+1/−1) lies 1.80 eV above the valence-band top and 0.24 eV below the conduction-band bottom. It takes more than one electron at once (negative U), and there the charge 0 lies 0.16 eV higher by a hydrogen-like estimate.", "Counting from the valence-band top, the study from r²SCAN+rVV10's energies, in HSE06's gap of 2.00 eV on r²SCAN's structure, has (+1/−1) at 1.67 eV.", "At a charge of +1, it has 6 Se at 2.94 to 3.30 Å and 1 As at 3.19 Å, and one Se atom has moved 1.0 Å away from it. At a charge of −1, it has 4 Se at 2.87 to 3.40 Å and 2 As at 3.24 to 3.27 Å, and one Se atom has moved 1.0 Å away from it.", "The defect's own relaxation in HSE06 gained 0.02 eV at +1 and 0.03 eV at −1.", "These further numbers aren't settled. Another state at a charge of −1 isn't counted, since a rearrangement reached the far half of the cell before the hybrid's own relaxation. If it is counted, then by HSE06's own states, at +1 and −1, the uncounted state at a charge of −1 misses being stable by 0.01 eV."], "on DD-RSH-CAM": ["The defect's levels aren't settled, since at a charge of −1 a rearrangement reached the far half of the cell. Started from the same rearrangement, the perfect supercell gains nothing that matters in PBEsol, so the rearrangement is the defect's own, and reaches too far for this cell. The study goes on without counting those runs of the defect, so none of the numbers below is settled.", "Our DFT code then relaxed the perfect cell and three of the defect's structures in DD-RSH-CAM, on the same lattice but without dispersion forces. The perfect cell's atoms moved by up to 0.03 Å, which gained 0.12 eV, and the defect's structures were given the same moves beforehand. The valence-band top and the gap of 2.16 eV are DD-RSH-CAM's by our DFT code for the crystal's own cell, whose atoms were relaxed likewise, but on a k-mesh and with its symmetry kept. That widened the gap by 0.04 eV. DD-RSH-CAM's share of exact exchange falls from 100% at short range to 11% at long range, which is the inverse of the crystal's electronic permittivity, and is half way between at 0.4 Å.", "At each structure's end our DFT code searched for a lower electronic state, with the net spin free. The atoms were held in that search, so it can miss a state that is lower only once they have moved. For the states that count it found none more than 0.03 eV lower.", "As the Fermi level rises through the gap, the defect's charge goes from +1 to −1. (+1/−1) lies 1.86 eV above the valence-band top and 0.30 eV below the conduction-band bottom. It takes more than one electron at once (negative U), and there the charge 0 lies 0.22 eV higher by a hydrogen-like estimate.", "Counting from the valence-band top, the study from r²SCAN+rVV10's energies, in HSE06's gap of 2.0 eV, has (+1/−1) at 1.67 eV. That puts (+1/−1) 0.33 eV below HSE06's conduction-band bottom.", "At a charge of +1, it has 6 Se at 2.94 to 3.30 Å and 1 As at 3.19 Å, and one Se atom has moved 1.0 Å away from it. At a charge of −1, it has 4 Se at 2.87 to 3.39 Å and 2 As at 3.23 to 3.28 Å, and one Se atom has moved 1.0 Å away from it.", "The defect's own relaxation in DD-RSH-CAM gained 0.02 eV at +1 and 0.03 eV at −1.", "These further numbers aren't settled. Another state at a charge of −1 isn't counted, since a rearrangement reached the far half of the cell before the hybrid's own relaxation. If it is counted, then by DD-RSH-CAM's own states, at +1 and −1, the uncounted state at a charge of −1 misses being stable by 0.01 eV."]}, "run_times": ["HSE06 single point, with a search for lower states, in our DFT code (60 atoms): 222 s on 8 vCPUs (AMD EPYC).", "HSE06 relaxation, with a search for lower states, in our DFT code (60 atoms): 16 s on one H200.", "HSE06 band edges of the host in our DFT code (20 atoms): 18 s on 16 vCPUs (AMD EPYC).", "HSE06 relaxation of the host's own cell in our DFT code (20 atoms): 133 s on 8 vCPUs (Intel Xeon).", "HSE06 band edges of the host in our DFT code (20 atoms): 52 s on 8 vCPUs (AMD EPYC).", "HSE06 relaxation, with a search for lower states, in our DFT code, 3 runs (61 atoms): 637 to 1,105 s each on 8 vCPUs (Intel Xeon).", "DD-RSH-CAM single point, with a search for lower states, in our DFT code (60 atoms): 384 s on 8 vCPUs (AMD EPYC).", "DD-RSH-CAM relaxation, with a search for lower states, in our DFT code, 4 runs (60 to 61 atoms): 313 to 513 s each on 8 vCPUs (AMD EPYC).", "DD-RSH-CAM band edges of the host in our DFT code (20 atoms): 24 s on 16 vCPUs (AMD EPYC).", "DD-RSH-CAM relaxation of the host's own cell in our DFT code (20 atoms): 84 s on 8 vCPUs (AMD EPYC).", "DD-RSH-CAM band edges of the host in our DFT code (20 atoms): 127 s on 8 vCPUs (Intel Xeon)."]}